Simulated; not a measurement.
{"formula": "BiScTeO6", "space_group": "P-31c", "property": "lattice thermal conductivity", "of": {"temperature_K": 600}, "method": {"name": "the phonons' Boltzmann equation with three-phonon, four-phonon and isotope scattering, and wave-like tunnelling between branches, on forces from r²SCAN", "program": "The DFT code, phono3py 4.13 and FourPhonon 1.3, with our own scripts for the force constants", "known_error": "In our test of r²SCAN near 300 K on 7 crystals with such strongly damped phonons, it was typically a factor of 1.4 from the measured value, and mostly too low."}, "notes": ["The crystal is taken as perfectly ordered, and any mixing of its elements on one kind of site, as in a solid solution, would usually lower the conductivity, and greatly if their masses differ widely.", "The conductivity is a mean over directions, for the perfect lattice as it is at 0 K, whether or not that survives to this temperature.", "The force constants were fitted to the forces in 78 randomly displaced supercells, with Born charges found by perturbation theory with r²SCAN.", "The strongest bonds set the cubic forces' share, which says little of a loosely held atom.", "The carriers' medians are weighted by the heat that each mode carries, and that of the free path needn't be the product of the other two. These medians follow whichever modes still carry the heat, so more scattering can raise them.", "Branches are counted from the lowest at each wavevector.", "The phonons' mesh has 405 wavevectors, and a listed mode's share of the heat is that of all its equivalent wavevectors together. The modes nearest Γ also stand for the longer waves that the mesh misses, so their shares, and those of the lowest frequencies, depend on the mesh. The four-phonon rates are sampled at random, so the lifetime and share of a mode that is scattered mostly that way can be far off.", "Tunnelling between branches is in the conductivity, and is left out of the shares of the heat and of the medians.", "Wavevectors q are in the reciprocal axes of the conventional cell.", "The vibrations are calculated without spin–orbit coupling, which can shift them with such heavy atoms.", "The remaining notes are on the crystal's structure and ground state.", "With spin–orbit coupling a gap in r²SCAN is usually too narrow, so it needn't be nearer the real one than the gap without."], "caution": "Some of these results are doubtful; see the notes after them.", "structure": {"cell": {"a": 5.357, "c": 9.79}, "sites": [["Bi", "2b", 0, 0, 0], ["Sc", "2c", "1/3", "2/3", 0.25], ["Te", "2d", "2/3", "1/3", 0.25], ["O", "12i", 0.0244, 0.3778, 0.6401]], "relaxed_in": "r²SCAN", "starting_structure": "a calculated one from the Alexandria database"}, "values": {"conductivity_W_per_m_K": 2.0, "conductivity_by_axis_W_per_m_K": {"a": 2.1, "b": 2.1, "c": 1.9}, "isotopically_pure_conductivity_W_per_m_K": 2.0, "conductivity_in_100_nm_grains_W_per_m_K": 1.8, "conductivity_by_axis_within_one_100_nm_grain_W_per_m_K": {"a": 1.9, "b": 1.9, "c": 1.7}, "frequency_below_which_heat_is_carried_in_100_nm_grains_cm-1": {"50%": 76, "90%": 455}, "percent_of_heat_by_the_lowest_three_branches_in_100_nm_grains": 47, "lattice_thermal_diffusivity_mm2_per_s": 0.72, "isochoric_heat_capacity_MJ_per_m3_K": 2.84, "heat_carriers": {"median_free_path_nm": 4.9, "median_speed_km_per_s": 2.2, "median_lifetime_ps": 2.6, "percent_of_heat_capacity_that_carries_half_the_heat": 1.4}, "frequency_below_which_heat_is_carried_cm-1": {"50%": 59, "90%": 419}, "percent_of_heat_by_frequency_cm-1": {"0 to 100": 65, "100 to 200": 11, "200 to 300": 6, "300 to 400": 6, "400 to 500": 4, "500 to 600": 5, "over 600": 2}, "percent_of_heat_by_branch": {"1": 23, "2": 16, "3": 15, "4": 2, "5": 6, "6": 2, "7 to 54": 37}, "modes_that_carry_the_most_heat": [{"branch": 1, "at": "q = (1/9, 0, 1/5)", "equivalent_wavevectors": 12, "frequency_cm-1": 29, "speed_km_per_s": 2.6, "lifetime_ps": 17, "percent_of_heat": 6.1}, {"branch": 3, "at": "q = (1/9, 0, 0)", "equivalent_wavevectors": 6, "frequency_cm-1": 49, "speed_km_per_s": 5.7, "lifetime_ps": 5.9, "percent_of_heat": 6.1}, {"branch": 2, "at": "q = (1/9, 0, 1/5)", "equivalent_wavevectors": 12, "frequency_cm-1": 32, "speed_km_per_s": 3.1, "lifetime_ps": 9.7, "percent_of_heat": 4.9}, {"branch": 1, "at": "q = (1/9, 0, 0)", "equivalent_wavevectors": 6, "frequency_cm-1": 22, "speed_km_per_s": 2.5, "lifetime_ps": 24, "percent_of_heat": 4.6}, {"branch": 3, "at": "q = (1/9, 0, 1/5)", "equivalent_wavevectors": 12, "frequency_cm-1": 58, "speed_km_per_s": 4.7, "lifetime_ps": 3.5, "percent_of_heat": 4.2}, {"branch": 2, "at": "q = (1/9, 0, 0)", "equivalent_wavevectors": 6, "frequency_cm-1": 28, "speed_km_per_s": 3.2, "lifetime_ps": 7.8, "percent_of_heat": 2.6}, {"branch": 1, "at": "q = (1/9, 0, 2/5)", "equivalent_wavevectors": 12, "frequency_cm-1": 40, "speed_km_per_s": 2.3, "lifetime_ps": 11, "percent_of_heat": 2.5}, {"branch": 3, "at": "q = (0, 0, 1/5)", "equivalent_wavevectors": 2, "frequency_cm-1": 33, "speed_km_per_s": 4.7, "lifetime_ps": 9.7, "percent_of_heat": 2.1}], "heat_capacity_weighted_anharmonic_linewidth_percent_of_frequency": 4.1, "cubic_forces_at_classical_thermal_displacements_percent_of_harmonic": 20, "four_phonon_percent_of_heat_carrying_phonons_scattering": 15, "tunnelling_percent_of_conductivity": 28}, "ground_state": {"method": "r²SCAN", "program": "dft", "energy_above_hull_meV_per_atom": 24, "magnetic_order": "none"}, "notes_on_the_results": {"notes": ["The conductivity would be 15% higher without four-phonon scattering, and 1% lower in the relaxation-time approximation.", "Our own correction for the longest sound waves, which phono3py's mesh samples poorly, gives 9% of the conductivity.", "The grains' walls are taken to scatter every phonon. The conductivity in grains includes 0.57 W/(m K) of tunnelling, which was calculated again with the walls' scattering added to the modes' widths. The values by axis within one grain include tunnelling.", "Tunnelling isn't calculated again for the mean values without four-phonon scattering and with one isotope of each element, but is held at 0.57 W/(m K).", "By the fitted force constants, the lowest optical mode at Γ is 75 cm⁻¹, moving the atoms mostly perpendicular to c, with 98% of its kinetic energy on Bi; and the lowest mode of the waves that double the cell, at M, is 33 cm⁻¹, moving the atoms mostly perpendicular to c, with 65% of its kinetic energy on Bi, 15% on Sc and 14% on O. Under 40 cm⁻¹ the fit can be off by tens of cm⁻¹, and can hide a weak instability. A mode can be low because its atoms are heavy, so these shares needn't show which atom is held most loosely.", "At 600 K its phonons are strongly damped. Heat then also shifts their frequencies, which is left out, and can change the value by a third or more.", "A separate calculation of its harmonic spectrum, by frozen waves, found no imaginary mode at its own wavevectors.", "The remaining notes are on the crystal's structure and ground state.", "Without spin–orbit coupling, a wide gap in r²SCAN of an oxide of Bi is typically within about 10% of the measured edge of absorption."]}, "run_times": {"this_property": ["Drawing of randomly displaced supercells: 1 s on 4 vCPUs (AMD EPYC).", "r²SCAN single point, 76 runs: from 8 s (54 atoms, 2×2×2 k-mesh) to 25 s (90 atoms, 6 k-points) on 16 vCPUs, summing to 18 min.", "r²SCAN single point, 6 runs (54 atoms, 6 k-points): 24 to 27 s each on 4 vCPUs (AMD EPYC), summing to 2.6 min.", "r²SCAN DFPT permittivity and Born charges with their ground state (18 atoms, 75 k-points, further k-points of its own for the field's response): 22 s on 16 vCPUs (AMD EPYC).", "phono3py and FourPhonon, phonon Boltzmann transport with three-phonon scattering and randomly sampled four-phonon processes, after a fit of force constants to given forces (18 atoms, 405 three-phonon q-points): 4.8 min on 16 vCPUs (AMD EPYC).", "Together these used 6.2 vCPU-hours."]}}